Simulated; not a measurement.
{"formula": "Ni2Sc2O7", "space_group": "Fd-3m", "property": "dielectric response", "method": {"name": "r²SCAN+U (U = 2.4 eV on Ni) perturbation theory, at 0 K", "program": "dft", "known_error": "In our tests against measurements, in r²SCAN without a U, electronic permittivities over 5, in transition metals' compounds, were typically 16% too high (12 crystals), and static ones from 20 to 40 were 16% off (20, mostly measured at room temperature)."}, "notes": ["In our tests on crystals that have gaps under 1.5 eV and no Pb or Bi, the electronic permittivity was up to 40% off.", "The indices and the reflectance, at normal incidence, hold well below the gap and above the vibrations, and the polarisability is by Clausius and Mossotti's relation.", "Tensors have x along a and y in the plane of a and b, and a Born tensor is that of the atom at its site's listed position, with a row for each direction of the field. An element's sites are numbered in the structure's order.", "The listed frequencies are harmonic, at Γ and transverse, with each degenerate set given once. Stability away from Γ wasn't calculated.", "The remaining notes are on the crystal's structure and ground state.", "In a compound of low-spin Fe, Co or Ni without moments, the gap in r²SCAN+U can be too wide as well as too narrow."], "values": {"static_permittivity": 21.1, "electronic_permittivity": 10.4, "ionic_permittivity": 10.8, "refractive_index": 3.22, "principal_refractive_indices": [3.217, 3.217, 3.217], "birefringence": 0.0, "reflectance_below_the_gap": 0.276, "electronic_polarisability_Å3_per_formula_unit": 19.1, "static_permittivity_tensor": [[21.1, 0, 0], [0, 21.1, 0], [0, 0, 21.1]], "electronic_permittivity_tensor": [[10.4, 0, 0], [0, 10.4, 0], [0, 0, 10.4]], "born_charges_e": [{"site": "Ni", "mean": 2.71, "tensor": [[2.71, -0.88, -0.88], [-0.88, 2.71, -0.88], [-0.88, -0.88, 2.71]]}, {"site": "Sc", "mean": 3.86, "tensor": [[3.86, 0.03, 0.03], [0.03, 3.86, 0.03], [0.03, 0.03, 3.86]]}, {"site": "O1", "mean": -2.74}, {"site": "O2", "mean": -1.73, "tensor": [[-1.07, 0, 0], [0, -2.06, 1.01], [0, 1.01, -2.06]]}], "infrared_active_frequencies_cm-1": [187, 259, 321, 381, 475, 591, 672], "permittivity_that_each_adds": [6.91, 0.38, 0.07, 0.1, 1.84, 0.11, 1.35], "other_optical_frequencies_cm-1": [115, 178, 278, 282, 312, 358, 369, 401, 445, 468, 495, 541, 566, 599, 604, 643, 711, 733], "highest_polar_longitudinal_frequency_cm-1": 725}, "structure": {"origin_choice": 2, "cell": {"a": 9.452}, "sites": [["Ni", "16c", 0, 0, 0], ["Sc", "16d", 0.5, 0.5, 0.5], ["O", "8b", 0.375, 0.375, 0.375], ["O", "48f", 0.3351, 0.125, 0.125]], "relaxed_in": "r²SCAN+U (U = 2.4 eV on Ni)", "starting_structure": "a guess, made by putting other elements into another crystal's structure, and relaxing or resizing it with learned potentials"}, "ground_state": {"method": "r²SCAN+U", "program": "dft", "energy_above_hull_meV_per_atom": 43, "magnetic_order": "none"}, "notes_on_the_results": {"notes": ["Of the 10.8 that the ions add to the mean permittivity, 6.91 comes from the vibration at 187 cm⁻¹ (kinetic energy 60% Sc, 28% Ni and 12% O), 1.84 from that at 475 cm⁻¹ (73% O and 21% Sc) and 1.35 from that at 672 cm⁻¹ (78% O and 22% Ni). The polar vibrations' mean frequency, weighted by what each adds and taken over inverse squares, is 223 cm⁻¹.", "The lowest optical vibration's kinetic energy is 99% Sc, and the highest one's 100% O.", "The structure's symmetry forbids piezoelectricity."]}, "run_times": {"this_property": ["r²SCAN+U DFPT Γ-point phonons, permittivity and Born charges with their ground state (22 atoms, 5×5×5 k-mesh, 8×8×8 k-mesh for the field's response in a reduced basis): 12 min on 16 vCPUs (Intel Xeon)."]}}